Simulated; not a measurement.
{"formula": "Cu2In2Se3S", "space_group": "C2", "property": "lattice thermal conductivity", "of": {"temperature_K": 600}, "method": {"name": "the phonons' Boltzmann equation with three-phonon, four-phonon and isotope scattering, and wave-like tunnelling between branches, on forces from r²SCAN", "program": "The DFT code, phono3py 4.13 and FourPhonon 1.3, with our own scripts for the force constants", "known_error": "In our tests near 300 K, some in PBEsol, crystals that were too anharmonic for this method or had imaginary modes came out at 0.3 to 4 times the measured value."}, "notes": ["Se and S are ordered here on sites with like surroundings, over which a real sample may mix them at random. The conductivity is the ordered model's. Scattering by disorder is left out, so the disordered alloy's may be several times lower, above all where it mixes unlike masses.", "Wavevectors q are in the reciprocal axes of the conventional cell.", "The remaining notes are on the crystal's structure and ground state.", "r²SCAN puts Cu's and Ag's filled d levels too high, so such a compound's gap is typically 0.6 to 1.1 eV too narrow, and can close."], "caution": "Some of these results are doubtful; see the notes after them.", "structure": {"cell": {"a": 12.877, "b": 5.727, "c": 5.735, "beta": 116.41}, "sites": [["Cu", "4c", 0.1179, 0, 0.8516], ["In", "4c", 0.1237, 0.4809, 0.3778], ["Se", "2a", 0, 0.7673, 0], ["Se", "4c", 0.2502, 0.2363, 0.2174], ["S", "2b", 0, 0.215, 0.5]], "relaxed_in": "r²SCAN", "starting_structure": "a calculated one, made by putting other elements into a structure from the Materials Project or the Crystallography Open Database and relaxing it with the learned potential PET-OMat"}, "values": {"conductivity_W_per_m_K": null}, "ground_state": {"method": "r²SCAN", "program": "dft", "energy_above_hull_meV_per_atom": 2, "magnetic_order": "none"}, "notes_on_the_results": {"notes": ["The conductivity isn't settled at 600 K, since in displacements as large as thermal motion's the cubic forces are 31.8% of the harmonic ones, and we trust this perturbation theory only up to 30%. The fitted force constants give no imaginary phonon.", "Its phonons' widths are on average 8.6% of their frequencies, where we trust this perturbation theory only up to 8%. Without four-phonon scattering, whose calculated rates are unsure once they are so high, the mean width would be 4.3%. The solution itself came to 2.61 W/(m K), as a mean over directions. That and the figures below may be far off, and count as no values. In our tests, crystals that were too anharmonic mostly came out at 0.4 to 0.9 times their measured conductivities, but CuI at 4 times. The force constants were fitted to the forces in 178 randomly displaced supercells, without the long-range forces of Born charges, for which the crystal's gap in r²SCAN is too narrow.", "By direction, the solution came to 2.73 W/(m K) along a, 2.50 along b and 2.58 along c.", "The heat capacity is 1.73 MJ/(m³ K). In displacements as large as classical thermal motion's, the cubic forces are 32% of the harmonic ones. The strongest bonds set that figure, which says little of a loosely held atom. Over all the modes, most of which carry little heat, the phonons' widths are on average 8.6% of their frequencies, and would be 4.3% without four-phonon scattering. Four-phonon collisions make 28% of the scattering of those that carry the heat.", "Half of the heat is carried by phonons below 26 cm⁻¹, and nine tenths below 56, in a spectrum that reaches 302 and whose widest gap runs from 221 to 277. Half is carried by free paths of over 97 nm, in modes that hold 0.34% of the heat capacity. Half is carried by phonons that are faster than 2.3 km/s, and half by those that live longer than 42 ps. These medians follow whichever modes still carry the heat, so more scattering can raise them.", "By frequency, 24% of the heat is carried below 20 cm⁻¹, and from there, in steps of 10 cm⁻¹, the shares are 33, 21, 10, 3, 3 and 2%, with 5% above 80. By branch, counted from the lowest at each wavevector, the first 6 carry 35, 30, 25, 1, 1 and 2%, and the other 18 together 7%.", "These are the 8 modes with the largest shares of the heat on this mesh of 1,210 wavevectors, each with its number of equivalent wavevectors, its frequency, speed and lifetime, and their joint share: branch 3 at q = (0, 1/11, 0), ×2, 21 cm⁻¹, 3.9 km/s, 90 ps, 3.6%; branch 3 at q = (0, 0, 1/11), ×2, 25 cm⁻¹, 4.2 km/s, 68 ps, 3.2%; branch 3 at q = (1/5, 0, −1/11), ×2, 26 cm⁻¹, 4.1 km/s, 66 ps, 3.1%; branch 3 at q = (1/5, 0, 0), ×2, 22 cm⁻¹, 3.9 km/s, 73 ps, 2.9%; branch 3 at q = (1/5, 1/11, 0), ×4, 34 cm⁻¹, 4.1 km/s, 30 ps, 2.3%; branch 2 at q = (0, 1/11, 1/11), ×4, 17 cm⁻¹, 2.4 km/s, 82 ps, 2.2%; branch 1 at q = (0, 0, 1/11), ×2, 11 cm⁻¹, 2.5 km/s, 130 ps, 2.2%; branch 1 at q = (1/5, 0, −1/11), ×2, 11 cm⁻¹, 2.2 km/s, 150 ps, 2.2%. The modes nearest Γ also stand for the longer waves that the mesh misses, so their shares, and those of the lowest frequencies, depend on the mesh. The four-phonon rates are sampled at random, so the lifetime and share of a mode that is scattered mostly that way can be far off.", "It would be 39% higher without four-phonon scattering, the same with one isotope of each element, and the same by relaxation times, which treat every collision as resisting the flow. Tunnelling between modes gives 6% of it, or 0.16 W/(m K), which is left out of the shares of the heat above. Tunnelling isn't calculated again for any figure in grains, with one isotope or without four-phonon scattering. Our own correction for the longest sound waves, which phono3py's mesh samples poorly, gives 17% of the conductivity. In grains of 100 nm, whose walls scatter every phonon, it is 1.45 W/(m K), or 56% as much.", "At 600 K its phonons are strongly damped. Heat then also shifts their frequencies, which is left out, and can change the value by a third or more.", "A separate calculation of its harmonic spectrum, by frozen waves, found no imaginary mode at its own wavevectors."]}, "run_times": {"this_property": ["Drawing of randomly displaced supercells: 1 s on 4 vCPUs (Intel Xeon).", "r²SCAN single point, 100 runs: from 19 s (32 atoms, 12 k-points) to 58 s (40 atoms, 12 k-points) on 16 vCPUs, summing to 61 min.", "r²SCAN single point, 82 runs: from 33 s (24 atoms, 9 k-points) to 2.3 min (32 atoms, 9 k-points) on 4 vCPUs, summing to 1.7 h.", "phono3py and FourPhonon, phonon Boltzmann transport with three-phonon scattering and randomly sampled four-phonon processes, after a fit of force constants to given forces (8 atoms, 1,210 three-phonon q-points): 4.6 min on 16 vCPUs (AMD EPYC).", "Together these used 24 vCPU-hours."]}}